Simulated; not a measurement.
{"formula": "RbNbOI4", "space_group": "C2", "property": "spin–orbit splittings at the band edges", "method": {"name": "r²SCAN with spin–orbit coupling", "program": "dft", "known_error": "In our tests on 11 semiconductors with no atom heavier than tellurium, r²SCAN's split-off energies were typically 5% under the measured ones (in Carrier and Wei, arXiv:cond-mat/0403409), while its gaps are usually too narrow, and its spin splittings have had only one test against measurement (Sakano et al., arXiv:1205.3005)."}, "notes": ["The bands, and so the gap, were made self-consistent with spin–orbit coupling, with no atom moved.", "Coordinates of k are in the reciprocal axes of the conventional cell.", "The remaining notes are on the crystal's structure and ground state.", "With spin–orbit coupling a gap in r²SCAN+rVV10 is usually too narrow, so it needn't be nearer the real one than the gap without."], "caution": "The crystal's structure or ground state is in some doubt; see the notes after the results.", "structure": {"cell": {"a": 14.423, "b": 4.119, "c": 8.389, "beta": 107.33}, "sites": [["Rb", "2a", 0, 0, 0], ["Nb", "2b", 0, 0.5763, 0.5], ["O", "2b", 0, 0.0018, 0.5], ["I", "4c", 0.1417, 0.4965, 0.3405], ["I", "4c", 0.1464, 0.4985, 0.8036]], "relaxed_in": "r²SCAN+rVV10", "starting_structure": "a calculated one, made by putting other elements into a structure from the Materials Project or the Crystallography Open Database and relaxing it with the learned potential PET-OMat"}, "values": {"r²SCAN_gap_without_the_coupling_eV": 1.02, "r²SCAN_gap_with_the_coupling_eV": 0.92, "valence_top_at": "near k = (0.12, 0, −0.03)", "conduction_bottom_at": "near k = (0.08, 0, 0.04)", "valence_spin_splitting_meV": 59, "valence_spin_splitting_coefficient_α_eV_Å": 0.71, "conduction_spin_splitting_meV": 11, "conduction_spin_splitting_coefficient_α_eV_Å": 0.1}, "ground_state": {"method": "r²SCAN+rVV10", "program": "dft", "energy_above_hull_meV_per_atom": 11, "magnetic_order": "none"}, "notes_on_the_results": {"notes": ["Without the coupling, neither edge is a threefold level that lies clear of the other bands, so no split-off energy is given.", "Spins at the valence edge: the band's two branches lie 59 meV apart. The edge lies 0.055 Å⁻¹ from Γ, where time reversal makes them meet, and 23 meV higher than the band there. Near Γ they part by 2αk, with a linear coefficient α of 0.71 eV Å roughly along [1 0 0] and next to nothing across it. The spins keep mostly to one axis, roughly along [1 0 −3]. Their component along it makes up 100% of their squared length, with each direction of k weighted by its splitting squared. Rashba's pattern makes up 23% of the spins' squared length, with the same weights.", "Spins at the conduction edge: the band's two branches lie 11 meV apart. The edge lies 0.057 Å⁻¹ from Γ, where time reversal makes them meet, and 2.2 meV lower than the band there. Near Γ they part by 2αk, with a linear coefficient α of 0.10 eV Å roughly along [1 0 2], under 0.05 along [2 0 −3], and next to nothing at right angles to both. The spins mix Rashba's pattern with a radial one. Their component along any one axis makes up at most 89% of their squared length, with each direction of k weighted by its splitting squared. Rashba's pattern makes up 61% of the spins' squared length, with the same weights.", "The remaining notes are on the crystal's structure and ground state.", "At its size, the gap in r²SCAN+rVV10 is typically 20 to 40% too narrow, by our tests, and can be under half the real one."]}, "run_times": {"this_property": ["r²SCAN single point, 2 runs (7 atoms): 12 s (36 k-points) and 30 s (200 k-points) on 4 vCPUs (Intel Xeon).", "r²SCAN single point with band energies, 3 runs (7 atoms, 36 k-points): from 16 s (bands at 10 k-points) to 52 s (bands at 98 k-points) on 4 vCPUs (Intel Xeon), summing to 98 s.", "r²SCAN+SOC single point with band energies (7 atoms, 36 k-points, with a search for the band edges over many further k-points): 50 s on 16 vCPUs (Intel Xeon).", "Together these used 23 vCPU-minutes."]}}